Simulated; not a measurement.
{"formula": "CoNb2O6", "space_group": "P4_2/mnm", "property": "a calculation that gave no result", "of": {"calculation": "magnetocrystalline anisotropy", "settings": {"functional": "r2SCAN", "self-consistent": false}}, "method": {"name": "magnetocrystalline anisotropy, for the crystal as relaxed in r²SCAN+U (U = 2.3 eV on Co)", "program": "dft"}, "notes": ["The remaining notes are on the crystal's structure and ground state.", "In our tests on oxides, the gap in r²SCAN with a U missed measured ones by 0.5 eV on average, and was about as often too wide as too narrow.", "r²SCAN+U can choose the wrong magnetic order, or give one to a crystal that really has none."], "structure": {"cell": {"a": 4.753, "c": 9.141}, "sites": [["Co", "2a", 0, 0, 0], ["Nb", "4e", 0, 0, 0.331], ["O", "4f", 0.311, 0.311, 0], ["O", "8j", 0.2958, 0.2958, 0.324]], "relaxed_in": "r²SCAN+U (U = 2.3 eV on Co)", "starting_structure": "a calculated one from the Materials Project"}, "ground_state": {"method": "r²SCAN+U", "program": "dft", "energy_above_hull_meV_per_atom": 24, "magnetic_order": "antiferromagnetic"}, "notes_on_the_results": {"notes": ["The anisotropy is not settled, since the spins' response to spin–orbit coupling comes out unstable. An unstable response may be the method's fault, or the calculated collinear order may be no minimum.", "The remaining notes are on the crystal's structure and ground state.", "The crystal lies 24 meV per atom above another structure of this formula, a measured one (COD 8103680) in space group Pbcn."]}, "run_times": {"this_calculation": ["r²SCAN single point with force-theorem magnetic anisotropy, stopped by an error, 3 runs (36 atoms, 45 k-points, spin-polarised): 1.7 to 2.4 min each on 16 vCPUs (AMD EPYC), summing to 6.0 min."]}}